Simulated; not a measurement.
{"formula": "Sr4Au", "space_group": "I4/m", "property": "electric field gradients and quadrupole couplings", "method": {"name": "r²SCAN", "program": "dft", "known_error": "In our tests on 74 crystals, 83 quadrupole couplings of various elements lay typically 10% from the measured ones, and within 25% four times in five, though small ones can be far off."}, "notes": ["The gradients are for atoms at rest. Vzz is the tensor's principal value of largest size. A coupling is the size of eQVzz/h, for the isotope's tabulated quadrupole moment Q (Stone, IAEA, INDC(NDS)-0833, 2021). The gradients are calculated with harder PAW data than usual, which can change the gradients at elements other than Au by about a tenth.", "Spin–orbit coupling is left out, which can move the gradients at and beside Au. In our tests it moved some heavy elements' by next to nothing, and Bi's in Bi₂Se₃ by over half."], "caution": "Some of these results are doubtful; see the notes after them.", "structure": {"cell": {"a": 10.415, "c": 3.998}, "sites": [["Sr", "8h", 0.2514, 0.4396, 0], ["Au", "2a", 0, 0, 0]], "relaxed_in": "r²SCAN", "starting_structure": "a calculated one from the Alexandria database"}, "values": {"sites": {"Sr": {"Vzz_1e21_V_per_m2": 2.3, "asymmetry": 0.78, "isotope": "87Sr", "quadrupole_coupling_size_MHz": 17.0, "highest_NQR_line_MHz": 2.68}}}, "ground_state": {"method": "r²SCAN", "program": "dft", "energy_above_hull_meV_per_atom": 60, "magnetic_order": "none"}, "notes_on_the_results": {"notes": ["By Löwdin's projections, Au's d orbitals hold 9.69 electrons, and dxy + dx²−y² − (dxz + dyz)/2 − dz² is 0.00, with z along the axis of Vzz. These counts move charge from anions to cations, so they compare only between sites with like neighbours, and to about 0.03 electron. A positive imbalance makes Vzz more positive, but uneven p orbitals, which aren't counted, often outweigh it.", "At Sr, a coarser mesh of k-points may change the gradient by up to a quarter, or by 0.04 × 10²¹ V/m² where it is small.", "The remaining notes are on the crystal's structure and ground state.", "Another structure of this formula, one from Alexandria in space group Pm-3m, lies 52 meV per atom below the crystal.", "No moments are counted, by the atomic spheres and the net moment, but the run that gives the ground state's energy is spin-polarised, which the real crystal may not be. Its spin density's absolute value adds up to 0.19 μB per atom. Other results here may be for a state without spin."]}, "run_times": {"this_property": ["r²SCAN single point with electric field gradients (5 atoms, 2,187 k-points, 800 eV cutoff): 49 s on 16 vCPUs (Intel Xeon).", "r²SCAN single point with electric field gradients (5 atoms, 1,029 k-points, 800 eV cutoff): 95 s on 4 vCPUs (Intel Xeon).", "r²SCAN single point (5 atoms, 648 k-points, spin-polarised): 70 s on 16 vCPUs (Intel Xeon).", "Together these used 38 vCPU-minutes."]}}